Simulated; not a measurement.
{"formula": "LaPS4", "space_group": "I4_1/acd", "property": "point defect", "of": {"defect": "interstitial Li"}, "method": {"name": "HSE06 supercell at one k-point, with the atoms held where r²SCAN+rVV10 left them after a search in PBEsol, and corrected for its size", "program": "VASP 6.6.1, with our DFT code for the band gap and the permittivities, and pydefect 0.10.1 for the correction", "known_error": "This sort of defect wasn't checked systematically, but donors' levels deeper than 0.1 eV were 0.3 eV from measured ones on average, and anion vacancies' 0.5 eV."}, "notes": ["Charges from +1 to −3 were calculated, in a supercell of 48 atoms whose images lie 11.0 Å apart. There, at one mean-value k-point, away from Γ, VASP relaxed eleven defect structures with PBEsol, and then, with r²SCAN+rVV10, the best at each charge that the defect held. A relaxation stops, often at its first step in the second functional, once it is predicted to gain under 4 meV more in the first or 8 meV in the second, and that gain is counted. One that runs out of steps may have up to 50 meV left. The size correction (after Kumagai and Oba) uses a static permittivity of 9.0 to 10.7 by axis.", "VASP then ran HSE06 on six of the defect's structures and on the perfect cell, with the atoms held. Those are the states that were stable in r²SCAN or might become so, and the hybrid hasn't tested any other charge. The valence-band top is the perfect cell's highest level, moved by r²SCAN's step from its k-point to the true top, and the gap of 3.5 eV is HSE06's by our DFT code.", "Only its likeliest places were calculated, so a lower one may have been missed. Only the nearest neighbours are listed, so longer bonds may be left out.", "The remaining notes are on the crystal's structure and ground state.", "The gap in r²SCAN+rVV10 is typically 20 to 30% too narrow, by our tests."], "caution": "Some of these results are doubtful; see the notes after them.", "values": {"host_band_gap_eV": 3.54, "stable_charges": [1], "further_charges_may_be_stable": true, "transition_levels": []}, "structure": {"origin_choice": 2, "cell": {"a": 11.003, "c": 19.516}, "sites": [["La", "8a", 0, 0.25, 0.375], ["La", "8b", 0, 0.25, 0.125], ["P", "16e", 0.0363, 0, 0.25], ["S", "32g", 0.0703, 0.0017, 0.8356], ["S", "32g", 0.095, 0.112, 0.0018]], "relaxed_in": "r²SCAN+rVV10", "starting_structure": "a calculated one from the Materials Project"}, "ground_state": {"method": "r²SCAN+rVV10", "program": "our DFT code", "energy_above_hull_meV_per_atom": 0, "magnetic_order": "none"}, "notes_on_the_results": {"notes": ["The study in r²SCAN has these doubts. A charge more negative than 0 would be unusual for this defect, and isn't counted. Whether a charge more negative than +1 is stable isn't known, since that turns on an energy that this method can't give. The hybrid ran only on its structures, so a level beside a charge of −1 isn't settled here either.", "As the Fermi level rises through the gap, the defect's charge seems to go from +1 to −1, then −3. (+1/−1) isn't settled: at a charge of 0, not every starting structure settled in the search for a distortion that traps its electron. Whatever that state's energy, the charges +1 and −1 cross 2.93 eV above the valence-band top and 0.60 eV below the conduction-band bottom, so the donor level is at least that deep. The charge of −1 may not be stable at all, since the state at a charge of 0 may lie lower. (−1/−3) isn't settled, and came out 3.49 eV above the valence-band top and 0.04 eV below the conduction-band bottom. It takes more than one electron at once (negative U), and there the charge −2 lies 0.28 eV higher.", "Counting from the valence-band top, the study from r²SCAN+rVV10's energies, in the same gap, has (+1/−1) at 2.85 eV; (−1/−3) at 3.43 eV. Not all of that study's levels are settled.", "At a charge of +1, it has 4 S at 2.35 to 2.42 Å. At a charge of −1, it has 4 S at 2.39 to 2.51 Å. At a charge of −3, it has 5 S at 2.40 to 2.93 Å and 1 P at 2.91 Å, and one S atom has moved 1.1 Å towards it.", "At a charge of −3 at least one starting structure didn't settle, or rearranged the whole cell, and is left out. Much of the conduction-band bottom lies on La, whose 4f levels r²SCAN+rVV10 misplaces, so the defect's levels are less sure than usual. That near the conduction-band bottom, and at so high a charge, (−1/−3) may not lie in the gap at all, given the error of the correction for the cell's size. At a charge of −1 or −3 the defect has more electrons than its kind usually holds. The extra electrons may be trapped on the host's atoms beside it, and no run shows whether they would be lower if trapped far away. Not every starting structure settled in the search for a distortion that traps an electron at a charge of +1, so a lower state at a charge of 0 may have been missed.", "These further numbers aren't settled. A state at a charge of 0 isn't counted, since a carrier is bound less than in r²SCAN with its self-interaction taken out. If it is counted, then by HSE06's own states, at +1, 0, −1, −2 and −3, the metastable (+1/0) lies 0.32 eV below the conduction-band bottom.", "HSE06 often makes so wide a gap too narrow, by a few tenths of an eV or, in the widest, by over 2 eV, so levels may lie further from one edge or both than is given, and one just inside the true gap may be missed.", "The remaining notes are on the crystal's structure and ground state.", "Learned potentials relaxed some other structures of this formula and put them higher, and DFT didn't calculate them, so one may still be lower."]}, "run_times": {"this_property": ["Our DFT code, r²SCAN single point (48 atoms, 2×2×2 k-mesh): 24 s on 4 vCPUs (AMD EPYC).", "Our DFT code, r²SCAN single point (48 atoms, 32 k-points): 17 s on 16 vCPUs (AMD EPYC).", "Our DFT code, r²SCAN single point with band energies, 4 runs (48 atoms): from 15 s (2×2×2 k-mesh, bands at 11 k-points) to 32 s (2×2×2 k-mesh, bands at 32 k-points) on 16 vCPUs (AMD EPYC), summing to 81 s.", "Our DFT code, HSE06 single point with band energies (48 atoms, 9 k-points, bands at 2 k-points): 6.1 min on 32 vCPUs (AMD EPYC).", "Our DFT code, r²SCAN DFPT Γ-point phonons, permittivity and Born charges with their ground state (48 atoms, 16 k-points, further k-points of its own for the field's response): 2.8 min on 16 vCPUs (AMD EPYC).", "pydefect, finite-size charge corrections, 23 runs: 2 to 3 s each on 4 vCPUs (AMD EPYC), summing to 50 s.", "Its runs, timed or not, include those on the perfect crystal, and the semilocal search for the defect's structures."]}}